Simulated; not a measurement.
{"formula": "ErPdSb", "space_group": "F-43m", "property": "relaxed structure and ground state", "method": {"name": "vdW-DF2", "program": "VASP 6.6.1", "in_general": "The crystal is relaxed with density functional theory in VASP, a plane-wave PAW code, using vdW-DF2, a nonlocal van der Waals functional, with spin. DFT starts from a learned potential's guess (PET-MAD or PET-OMat) where that lies near the starting structure, and from the starting structure too where the guess goes far. A few collinear magnetic orders are tried wherever a moment survives, and the relaxation keeps the starting symmetry unless such an order lowers it. All this is at 0 K, for perfectly ordered crystals, without zero-point energy, spin–orbit coupling or a Hubbard U. VASP gives the energies, forces and stresses, and our own optimiser moves the atoms and the cell, with the stress corrected for the finite cutoff.", "caveats": ["Holding 4f in the core can leave false steps in formation energy against La and Lu, which keep it in the valence. We haven't measured them in vdW-DF2. A frozen 4f shell overstates the lanthanides' contraction. In our r²SCAN tests against measured cells, insulators' volumes were typically 2% too large with Pr or Nd and 1 to 2% too small with Dy to Tm, against 0.5% too large with Y, La or Lu.", "Our PAW files hold the 4f electrons of Er in the core, as those of a trivalent ion, so its 4f moments and levels are left out unless a method treats that shell by name."]}, "notes": ["Er is calculated as trivalent, with its 4f electrons held in the core, so their moment and levels are left out.", "Holding 4f in the core can leave false steps in formation energy against La and Lu, which keep it in the valence. We haven't measured them in vdW-DF2. A frozen 4f shell overstates the lanthanides' contraction. In our r²SCAN tests against measured cells, insulators' volumes were typically 2% too large with Pr or Nd and 1 to 2% too small with Dy to Tm, against 0.5% too large with Y, La or Lu."], "values": {"volume_Å3_per_atom": 25.67, "density_g_per_cm3": 8.53, "formation_energy_eV_per_atom": -0.991, "band_gap_eV": 0.0, "magnetic_order_without_4f_moments": "none"}, "structure": {"cell": {"a": 6.753}, "sites": [["Er", "4a", 0, 0, 0], ["Pd", "4c", 0.25, 0.25, 0.25], ["Sb", "4b", 0.5, 0.5, 0.5]], "relaxed_in": "vdW-DF2", "starting_structure": "a calculated one from the Materials Project", "before_relaxation": {"space_group": "F-43m", "cell": {"a": 6.524}, "sites": [["Er", "4a", 0, 0, 0], ["Pd", "4c", 0.25, 0.25, 0.25], ["Sb", "4b", 0.5, 0.5, 0.5]]}}, "notes_on_the_results": {"notes": ["Relaxed ErPdSb: space group F-43m, 3 atoms in the primitive cell, 25.67 Å³ per atom, 8.53 g/cm³", "Neighbours: Er has 4 Pd at 2.92 Å and 6 Sb at 3.38 Å. Pd has 4 Sb at 2.92 Å and 4 Er at 2.92 Å. Sb has 4 Pd at 2.92 Å and 6 Er at 3.38 Å.", "Formation energy: −0.991 eV per atom, from hcp Er (space group P6_3/mmc), fcc Pd (space group Fm-3m, ferromagnetic in vdW-DF2, unlike the real metal) and rhombohedral Sb (space group R-3m).", "Magnetism: no moments. No lower state came from starting with parallel spins. Er's 4f moment is left out, since its 4f electrons are held in the core.", "Band gap (vdW-DF2): none, or under 0.05 eV, as the valence and conduction bands touch or nearly do. They are at most 0.04 eV apart, and the search goes no further. The density of states at the Fermi level, averaged over about 0.1 eV, is under 0.02 per eV per atom."]}, "run_times": {"this_calculation": ["VASP, vdW-DF2 single point, 3 runs (3 atoms, light settings): from 14 s (7×7×7 k-mesh) to 43 s (7×7×7 k-mesh, spin-polarised) on 16 vCPUs, summing to 77 s.", "The learned potential PET-OMat, finite-difference Hessian to precondition DFT's relaxation, 3 runs (3 atoms): 12 to 17 s each on 4 vCPUs (AMD EPYC), summing to 42 s.", "VASP, vdW-DF2 relaxation, 3 runs (3 atoms, 3 steps): from 37 s (5×5×5 k-mesh) to 82 s (11×11×11 k-mesh) on 16 vCPUs, summing to 2.8 min.", "VASP, vdW-DF2 single point with band energies (3 atoms, 8×8×8 k-mesh, bands at 243 k-points): 63 s on 16 vCPUs (Intel Xeon).", "Together these used 84 vCPU-minutes."]}}